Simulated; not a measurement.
{"material": "PdCu₃ on AlGaN₂(0001)", "family": "contacts to nitride semiconductors", "design": {"semiconductor": "AlGaN2", "face": "(0001)", "contact": "PdCu3"}, "name": "PdCu₃ on AlGaN₂(0001)", "semiconductor": "AlGaN2", "semiconductor_face": "(0001)", "contact": "PdCu3", "contact_structure": "relaxed from COD 5910109", "contact_space_group": "Pm-3m", "spin": "none, so any magnetic order is left out", "terminating_element": null, "segregated_element": null, "method": "Periodic cells of alternating semiconductor and contact, each with two interfaces and its own orientation of the contact, which takes the strain. The learned potential PET-MAD chose each cell's endings and arrangement. Our DFT code then relaxed all but the semiconductor's middle in r²SCAN (PAW, 480 eV). A barrier joins r²SCAN's Fermi level to the bulk's HSE06 band edges through the electrostatic potential in that middle, with spin–orbit coupling in the valence edge. It is the named face's, and the interface energy is the mean of that face's and the opposite one's. The interface energy is against the bulk semiconductor and the strained contact, whose strain energy is the learned potential's, at the chemical potentials given, which are in the middle of any range that is left free, and against the pure element for any added atoms. That with no reservoir has each cell at the potentials that favour it least, of those that the two crystals allow with the difference between the two mixed elements held as given. A relaxation has settled once its forces are under 0.12 eV/Å and the next step promises under 0.03 eV, or once they are under 0.35 eV/Å and two steps have gained under 0.03 eV.", "check_against_measurements": {"summary": "This method failed its comparison with measurements on such contacts. Against published electron barriers of 13 contacts on GaN and AlN, it was 1.16 eV off (root mean square), though studies of n-type and p-type layers differ by more than that among themselves. Within one study, the difference between two contacts was 1.00 eV off, which is worse than the 0.42 eV of predicting none. AlGaN₂, BN, most compounds and interface energies are unchecked. That comparison came before the search was made to favour stoichiometric faces, and a rerun of most of its cases was still worse than predicting none. The calculated gaps of GaN and AlN are 3.15 and 5.61 eV, against a measured 3.43 (Liu et al., MRS Proceedings) and 6.02 (Physical Review B 82, 075208, 2010). So these values are this method's, and aren't known to be a real contact's.", "properties": {}}, "notes": ["across this face the ordered alloy is a stack of pure planes, and each face is tried with only three of its four endings, so which parent compound's layer the contact meets, and a surplus of up to a plane, needn't be a preference", "on this polar face the barrier is rough, as the potential's slope in the semiconductor's middle is followed in a straight line to the face", "every interface is clean and at 0 K; the search lets the outer 3 to 4 Å of each crystal mix, which for a reactive metal can take up most or all of the contact, as that may be only 11 Å thick", "the search is short and can miss the lowest arrangement, and the barriers have no image lowering or band bending", "the k-mesh is shifted to leave out the zone's centre, so states at a band's very edge aren't sampled; a negative barrier means that the Fermi level lies in the band, and its size is rough", "VASP supplied the band edges' small steps from the k-mesh to the true extrema, and the spin–orbit shift", "the two mixed elements' chemical potentials differ as the energies of formation of AlN and GaN do, or as nearly as the contact allows", "in choosing the cells, any more or less N than a stoichiometric face has was priced at whichever end of the semiconductor's range of chemical potentials favours it least", "AlGaN₂ is an ordered crystal, which stands for the alloy with equal parts", "the search could add or remove outer atoms, so the element that meets the contact needn't be the one that usually ends this face"], "electron_barrier_eV": 2.03, "hole_barrier_eV": 2.15, "hse06_band_gap_eV": 4.18, "interface_energy_J_per_m2": 1.48, "interface_energy_with_no_reservoir_J_per_m2": 1.59, "values_are": "means over the cells", "cells_without_a_result": 0, "barrier_standard_error_eV": 0.19, "barrier_standard_error_is": "from the 0.27 eV by which such a contact's cells usually scatter", "chemical_potentials_against_the_elements_eV": {"Al": -2.6, "Ga": -0.65, "N": -0.65, "Pd": -0.2, "Cu": -0.07}, "cells": [{"contact_face": "(100)", "contact_strains_percent": [4.9, 0.9], "area_angstrom2": 42.8, "formula": "Al20Cu35Ga26N45Pd12", "electron_barrier_eV": 1.95, "hole_barrier_eV": 2.24, "interface_energy_J_per_m2": 1.36, "rough_electron_barrier_at_the_opposite_face_eV": 2.18, "k_mesh": [6, 4, 1], "largest_force_eV_per_angstrom": 0.077, "relaxation_settled": true, "thickest_mixed_layer_angstrom": 0.1, "contact_atoms": 47, "contact_atoms_over_3.6_angstrom_from_the_semiconductors": 31, "structure_from_the_learned_potential": {"lattice_angstrom": [[0.0, 5.448, 0.0], [-7.864, -2.724, 0.0], [3.233, 1.771, 37.431]], "species": ["Cu", "Cu", "Cu", "Pd", "Pd", "Pd", "Ga", "Cu", "Cu", "Cu", "Cu", "Cu", "N", "N", "N", "N", "N", "Ga", "Ga", "Ga", "Ga", "Ga", "N", "N", "N", "N", "N", "Al", "Al", "Al", "Al", "Al", "N", "N", "N", "N", "N", "Ga", "Ga", "Ga", "Ga", "Ga", "N", "N", "N", "N", "N", "Al", "Al", "Al", "Al", "Al", "N", "N", "N", "N", "N", "Ga", "Ga", "Ga", "Ga", "Ga", "N", "N", "N", "N", "N", "Al", "Al", "Al", "Al", "Al", "N", "N", "N", "N", "N", "Ga", "Ga", "Ga", "Ga", "Ga", "N", "N", "N", "N", "N", "Al", "Al", "Al", "Al", "Al", "N", "N", "N", "N", "N", "Ga", "Ga", "Ga", "Ga", "Ga", "Pd", "Pd", "Pd", "Cu", "Cu", "Cu", "Cu", "Cu", "Cu", "Cu", "Cu", "Cu", "Cu", "Cu", "Cu", "Pd", "Pd", "Pd", "Cu", "Cu", "Cu", "Cu", "Cu", "Cu", "Cu", "Cu", "Cu", "Pd", "Pd", "Pd", "Cu", "Cu", "Cu", "Cu", "Cu", "Cu"], "cartesian_positions_angstrom": [[-6.862, 1.43, -14.173], [-4.248, -1.324, -14.16], [-1.592, 1.425, -14.141], [-6.848, -1.313, -14.161], [-1.619, 4.187, -14.113], [-4.235, 1.39, -14.109], [-3.0, 0.022, -12.426], [-2.85, 2.745, -12.354], [-0.367, 2.75, -12.35], [-0.174, 0.024, -12.373], [-5.729, 0.142, -12.37], [-5.411, 2.87, -12.356], [-1.583, 2.729, -10.605], [-3.133, -0.014, -10.512], [-6.291, -0.001, -10.506], [-4.716, 2.721, -10.516], [-0.005, 5.435, -10.46], [-0.002, 1.8, -9.866], [-3.146, 1.813, -9.857], [-4.73, -0.925, -9.854], [-1.556, 4.51, -9.848], [-6.292, 1.805, -9.849], [-3.141, 1.812, -7.903], [-0.005, 1.823, -7.898], [-1.578, 4.531, -7.891], [-4.714, -0.906, -7.893], [-6.288, 1.817, -7.882], [-0.0, 0.001, -7.328], [-6.291, 0.002, -7.322], [-4.718, 2.724, -7.321], [-1.572, 2.722, -7.314], [-3.144, -0.004, -7.318], [-6.292, -0.002, -5.427], [-3.146, 0.002, -5.427], [-4.716, 2.724, -5.427], [-0.002, 0.001, -5.43], [-1.574, 2.723, -5.423], [-7.864, -0.909, -4.759], [-4.719, -0.908, -4.76], [-6.292, 1.816, -4.763], [-1.573, 4.541, -4.76], [-3.146, 1.816, -4.757], [-7.864, -0.908, -2.798], [-4.718, -0.908, -2.798], [-6.291, 1.816, -2.798], [-1.573, 4.54, -2.798], [-3.145, 1.816, -2.798], [-6.291, 0.0, -2.226], [-3.145, 0.0, -2.226], [-4.718, 2.724, -2.226], [0.0, 0.0, -2.226], [-1.573, 2.724, -2.226], [-6.291, 0.0, -0.334], [-3.145, 0.0, -0.334], [-4.718, 2.724, -0.334], [0.0, 0.0, -0.334], [-1.573, 2.724, -0.334], [-7.864, -0.908, 0.334], [-4.718, -0.908, 0.334], [-6.291, 1.816, 0.334], [-1.573, 4.54, 0.334], [-3.145, 1.816, 0.334], [-7.864, -0.908, 2.3], [-4.718, -0.908, 2.3], [-6.291, 1.816, 2.3], [-1.573, 4.54, 2.3], [-3.145, 1.816, 2.3], [-6.291, 0.0, 2.872], [-3.145, 0.0, 2.872], [-4.718, 2.724, 2.872], [0.0, 0.0, 2.872], [-1.573, 2.724, 2.872], [-6.292, 0.002, 4.769], [-3.147, 0.0, 4.77], [-4.719, 2.724, 4.771], [-0.001, 0.0, 4.771], [-1.573, 2.724, 4.77], [-7.863, -0.907, 5.426], [-4.72, -0.907, 5.426], [-6.292, 1.817, 5.43], [-1.574, 4.54, 5.427], [-3.146, 1.816, 5.427], [-4.721, -0.905, 7.394], [-7.861, -0.905, 7.395], [-6.291, 1.818, 7.403], [-1.573, 4.537, 7.398], [-3.145, 1.813, 7.399], [-4.715, 2.73, 7.954], [-0.004, 0.006, 7.955], [-1.568, 2.719, 7.956], [-3.15, -0.006, 7.956], [-6.29, 0.001, 7.963], [-4.71, 2.73, 9.859], [-0.014, 0.005, 9.86], [-6.291, 0.007, 9.874], [-1.569, 2.702, 9.866], [-3.153, -0.023, 9.865], [-6.294, 1.832, 10.535], [-3.143, 1.808, 10.54], [-1.58, 4.531, 10.548], [-7.845, -0.914, 10.608], [-4.737, -0.914, 10.613], [-3.614, 0.442, 12.675], [-1.008, 3.177, 12.677], [-6.244, 3.271, 12.683], [-6.243, 0.519, 12.77], [-1.001, 0.461, 12.79], [-3.624, 3.181, 12.795], [-4.932, 1.827, 14.456], [-7.553, 1.83, 14.457], [-2.32, 1.825, 14.482], [-2.304, 4.551, 14.486], [-7.559, -0.875, 14.49], [-4.929, -0.873, 14.493], [-6.244, 0.475, 16.249], [-3.625, 3.191, 16.244], [-0.998, 0.468, 16.245], [-6.242, 3.185, 16.232], [-3.62, 0.473, 16.255], [-1.001, 3.196, 16.251], [-7.552, -0.897, 18.005], [-4.936, 1.833, 18.007], [-2.313, 4.554, 18.008], [-4.938, -0.896, 18.004], [-2.309, 1.833, 18.009], [-7.554, 1.834, 18.007], [-6.243, 0.471, 19.762], [-3.624, 3.192, 19.761], [-1.001, 0.466, 19.766], [-6.244, 3.19, 19.771], [-3.624, 0.469, 19.766], [-0.997, 3.194, 19.767], [-7.555, -0.89, 21.518], [-4.941, 1.838, 21.534], [-2.307, 4.541, 21.522], [-4.937, -0.89, 21.521], [-2.312, 1.832, 21.521], [-7.551, 1.827, 21.542]]}, "structure_relaxed_in_r2scan": {"lattice_angstrom": [[0.0, 5.448, 0.0], [-7.864, -2.724, 0.0], [3.257, 1.772, 37.403]], "species": ["Cu", "Cu", "Cu", "Pd", "Pd", "Pd", "Ga", "Cu", "Cu", "Cu", "Cu", "Cu", "N", "N", "N", "N", "N", "Ga", "Ga", "Ga", "Ga", "Ga", "N", "N", "N", "N", "N", "Al", "Al", "Al", "Al", "Al", "N", "N", "N", "N", "N", "Ga", "Ga", "Ga", "Ga", "Ga", "N", "N", "N", "N", "N", "Al", "Al", "Al", "Al", "Al", "N", "N", "N", "N", "N", "Ga", "Ga", "Ga", "Ga", "Ga", "N", "N", "N", "N", "N", "Al", "Al", "Al", "Al", "Al", "N", "N", "N", "N", "N", "Ga", "Ga", "Ga", "Ga", "Ga", "N", "N", "N", "N", "N", "Al", "Al", "Al", "Al", "Al", "N", "N", "N", "N", "N", "Ga", "Ga", "Ga", "Ga", "Ga", "Pd", "Pd", "Pd", "Cu", "Cu", "Cu", "Cu", "Cu", "Cu", "Cu", "Cu", "Cu", "Cu", "Cu", "Cu", "Pd", "Pd", "Pd", "Cu", "Cu", "Cu", "Cu", "Cu", "Cu", "Cu", "Cu", "Cu", "Pd", "Pd", "Pd", "Cu", "Cu", "Cu", "Cu", "Cu", "Cu"], "cartesian_positions_angstrom": [[-6.883, 1.428, -14.171], [-4.276, -1.327, -14.156], [-1.614, 1.428, -14.144], [-6.872, -1.31, -14.14], [-1.643, 4.194, -14.115], [-4.262, 1.379, -14.095], [-3.0, 0.033, -12.429], [-2.884, 2.763, -12.358], [-0.417, 2.764, -12.351], [-0.182, 0.016, -12.365], [-5.776, 0.131, -12.349], [-5.429, 2.85, -12.34], [-1.577, 2.733, -10.59], [-3.125, -0.009, -10.507], [-6.282, 0.001, -10.481], [-4.711, 2.727, -10.507], [-0.002, 5.441, -10.455], [0.001, 1.804, -9.866], [-3.138, 1.814, -9.859], [-4.719, -0.92, -9.854], [-1.553, 4.514, -9.848], [-6.288, 1.811, -9.851], [-3.138, 1.813, -7.9], [-0.001, 1.822, -7.893], [-1.574, 4.533, -7.886], [-4.709, -0.906, -7.888], [-6.284, 1.818, -7.879], [0.003, 0.001, -7.321], [-6.287, 0.002, -7.319], [-4.714, 2.724, -7.317], [-1.568, 2.722, -7.31], [-3.141, -0.002, -7.313], [-6.289, -0.002, -5.424], [-3.143, 0.001, -5.422], [-4.713, 2.724, -5.423], [0.001, 0.0, -5.425], [-1.572, 2.723, -5.42], [-7.861, -0.909, -4.759], [-4.716, -0.908, -4.76], [-6.289, 1.816, -4.762], [-1.57, 4.54, -4.759], [-3.144, 1.816, -4.757], [-7.864, -0.908, -2.798], [-4.718, -0.908, -2.798], [-6.291, 1.816, -2.798], [-1.573, 4.54, -2.798], [-3.145, 1.816, -2.798], [-6.291, 0.0, -2.226], [-3.145, 0.0, -2.226], [-4.718, 2.724, -2.226], [0.0, 0.0, -2.226], [-1.573, 2.724, -2.226], [-6.291, 0.0, -0.334], [-3.145, 0.0, -0.334], [-4.718, 2.724, -0.334], [0.0, 0.0, -0.334], [-1.573, 2.724, -0.334], [-7.864, -0.908, 0.334], [-4.718, -0.908, 0.334], [-6.291, 1.816, 0.334], [-1.573, 4.54, 0.334], [-3.145, 1.816, 0.334], [-7.864, -0.908, 2.3], [-4.718, -0.908, 2.3], [-6.291, 1.816, 2.3], [-1.573, 4.54, 2.3], [-3.145, 1.816, 2.3], [-6.291, 0.0, 2.872], [-3.145, 0.0, 2.872], [-4.718, 2.724, 2.872], [0.0, 0.0, 2.872], [-1.573, 2.724, 2.872], [-6.291, 0.003, 4.766], [-3.146, 0.002, 4.768], [-4.718, 2.726, 4.77], [-0.001, 0.002, 4.77], [-1.574, 2.726, 4.769], [-7.863, -0.904, 5.426], [-4.72, -0.904, 5.426], [-6.292, 1.817, 5.429], [-1.575, 4.542, 5.43], [-3.145, 1.817, 5.43], [-4.721, -0.901, 7.39], [-7.862, -0.901, 7.39], [-6.293, 1.819, 7.397], [-1.578, 4.543, 7.398], [-3.144, 1.818, 7.399], [-4.719, 2.733, 7.957], [-0.004, 0.01, 7.958], [-1.567, 2.726, 7.966], [-3.154, 0.001, 7.97], [-6.292, 0.001, 7.972], [-4.716, 2.728, 9.85], [-0.009, 0.006, 9.851], [-6.292, -0.006, 9.875], [-1.567, 2.712, 9.868], [-3.155, -0.014, 9.878], [-6.296, 1.823, 10.54], [-3.146, 1.824, 10.553], [-1.573, 4.541, 10.563], [-7.849, -0.921, 10.626], [-4.738, -0.926, 10.63], [-3.62, 0.434, 12.665], [-0.998, 3.173, 12.678], [-6.248, 3.265, 12.667], [-6.243, 0.503, 12.781], [-0.997, 0.461, 12.8], [-3.627, 3.178, 12.802], [-4.933, 1.828, 14.45], [-7.551, 1.832, 14.454], [-2.323, 1.816, 14.472], [-2.308, 4.542, 14.48], [-7.556, -0.88, 14.486], [-4.928, -0.88, 14.483], [-6.243, 0.476, 16.24], [-3.625, 3.189, 16.236], [-1.0, 0.465, 16.234], [-6.242, 3.189, 16.219], [-3.625, 0.469, 16.236], [-1.002, 3.192, 16.232], [-7.552, -0.897, 17.985], [-4.935, 1.832, 17.992], [-2.313, 4.558, 17.989], [-4.936, -0.899, 17.99], [-2.31, 1.832, 17.99], [-7.555, 1.834, 17.989], [-6.244, 0.468, 19.744], [-3.624, 3.193, 19.743], [-1.002, 0.469, 19.748], [-6.246, 3.187, 19.758], [-3.623, 0.471, 19.751], [-1.0, 3.198, 19.751], [-7.557, -0.887, 21.49], [-4.94, 1.838, 21.512], [-2.307, 4.541, 21.504], [-4.929, -0.89, 21.496], [-2.314, 1.834, 21.498], [-7.554, 1.823, 21.522]]}}, {"contact_face": "(111)", "contact_strains_percent": [4.9, 4.9], "area_angstrom2": 25.7, "formula": "Al12Cu20Ga15N27Pd8", "electron_barrier_eV": 2.11, "hole_barrier_eV": 2.07, "interface_energy_J_per_m2": 1.61, "rough_electron_barrier_at_the_opposite_face_eV": 2.66, "k_mesh": [6, 6, 1], "largest_force_eV_per_angstrom": 0.117, "relaxation_settled": true, "thickest_mixed_layer_angstrom": 0.0, "contact_atoms": 28, "contact_atoms_over_3.6_angstrom_from_the_semiconductors": 20, "structure_from_the_learned_potential": {"lattice_angstrom": [[0.0, 5.448, 0.0], [-4.718, -2.724, 0.0], [-1.319, -1.872, 37.585]], "species": ["Cu", "Cu", "Cu", "Pd", "Pd", "Cu", "Cu", "Cu", "N", "N", "N", "Ga", "Ga", "Ga", "N", "N", "N", "Al", "Al", "Al", "N", "N", "N", "Ga", "Ga", "Ga", "N", "N", "N", "Al", "Al", "Al", "N", "N", "N", "Ga", "Ga", "Ga", "N", "N", "N", "Al", "Al", "Al", "N", "N", "N", "Ga", "Ga", "Ga", "N", "N", "N", "Al", "Al", "Al", "N", "N", "N", "Ga", "Ga", "Ga", "Pd", "Pd", "Cu", "Cu", "Cu", "Cu", "Cu", "Pd", "Cu", "Cu", "Cu", "Pd", "Cu", "Cu", "Cu", "Pd", "Cu", "Cu", "Cu", "Pd"], "cartesian_positions_angstrom": [[-0.902, -0.194, -14.466], [-3.165, 1.261, -14.454], [-3.14, -1.577, -14.463], [-0.729, 2.524, -14.423], [-2.604, -0.132, -12.464], [-0.083, 4.019, -12.385], [-0.034, 0.983, -12.428], [-2.222, 2.604, -12.377], [-4.715, 2.705, -10.605], [-1.581, 2.728, -10.506], [-3.143, 0.002, -10.42], [-0.015, 1.808, -9.872], [-1.558, 4.538, -9.851], [-3.152, 1.832, -9.849], [-0.004, 1.806, -7.9], [-1.561, 4.539, -7.883], [-3.152, 1.821, -7.883], [-3.146, -0.003, -7.334], [-1.573, 2.722, -7.322], [-0.0, 0.001, -7.308], [-3.148, -0.001, -5.432], [-0.001, 0.001, -5.417], [-1.573, 2.723, -5.425], [-4.718, -0.906, -4.761], [-1.576, 4.54, -4.763], [-3.145, 1.814, -4.763], [-4.718, -0.908, -2.798], [-1.573, 4.54, -2.798], [-3.145, 1.816, -2.798], [-3.145, 0.0, -2.226], [0.0, 0.0, -2.226], [-1.573, 2.724, -2.226], [-3.145, 0.0, -0.334], [0.0, 0.0, -0.334], [-1.573, 2.724, -0.334], [-4.718, -0.908, 0.334], [-1.573, 4.54, 0.334], [-3.145, 1.816, 0.334], [-4.718, -0.908, 2.3], [-1.573, 4.54, 2.3], [-3.145, 1.816, 2.3], [-3.145, 0.0, 2.872], [0.0, 0.0, 2.872], [-1.573, 2.724, 2.872], [-3.146, 0.001, 4.768], [-0.003, 0.0, 4.769], [-1.573, 2.726, 4.771], [-4.717, -0.907, 5.426], [-1.575, 4.543, 5.43], [-3.147, 1.817, 5.424], [-3.145, 1.817, 7.392], [-4.715, -0.909, 7.395], [-1.576, -0.903, 7.406], [-1.571, 2.72, 7.946], [-4.712, 2.724, 7.958], [-3.153, 0.009, 7.964], [-1.566, 2.723, 9.844], [-4.713, 2.713, 9.867], [-3.164, 0.019, 9.88], [-1.589, -0.913, 10.486], [-0.004, 1.804, 10.576], [-3.125, 1.84, 10.602], [-1.39, 1.964, 12.75], [-3.685, -2.049, 12.774], [-3.708, 0.648, 12.866], [-1.346, -0.673, 12.924], [-2.928, -0.706, 14.917], [-0.523, 0.69, 14.92], [-2.928, 2.061, 14.918], [-0.533, 3.411, 14.951], [-2.121, 3.402, 16.975], [-4.48, -0.686, 16.989], [-4.479, 2.051, 16.982], [-2.125, 0.675, 16.956], [-3.698, 0.68, 19.022], [-1.338, -0.672, 19.022], [-1.337, 2.032, 19.021], [-3.683, -2.046, 19.036], [-0.532, 0.683, 21.082], [-2.9, 2.011, 21.08], [-2.909, -0.666, 21.087], [-0.572, 3.408, 21.071]]}, "structure_relaxed_in_r2scan": {"lattice_angstrom": [[0.0, 5.448, 0.0], [-4.718, -2.724, 0.0], [-1.36, -1.847, 37.512]], "species": ["Cu", "Cu", "Cu", "Pd", "Pd", "Cu", "Cu", "Cu", "N", "N", "N", "Ga", "Ga", "Ga", "N", "N", "N", "Al", "Al", "Al", "N", "N", "N", "Ga", "Ga", "Ga", "N", "N", "N", "Al", "Al", "Al", "N", "N", "N", "Ga", "Ga", "Ga", "N", "N", "N", "Al", "Al", "Al", "N", "N", "N", "Ga", "Ga", "Ga", "N", "N", "N", "Al", "Al", "Al", "N", "N", "N", "Ga", "Ga", "Ga", "Pd", "Pd", "Cu", "Cu", "Cu", "Cu", "Cu", "Pd", "Cu", "Cu", "Cu", "Pd", "Cu", "Cu", "Cu", "Pd", "Cu", "Cu", "Cu", "Pd"], "cartesian_positions_angstrom": [[-0.863, -0.214, -14.456], [-3.112, 1.255, -14.443], [-3.082, -1.598, -14.456], [-0.666, 2.506, -14.408], [-2.514, -0.154, -12.456], [0.007, 4.012, -12.383], [0.037, 0.965, -12.426], [-2.159, 2.594, -12.369], [-4.744, 2.719, -10.596], [-1.613, 2.734, -10.494], [-3.19, 0.018, -10.426], [-0.042, 1.815, -9.87], [-1.596, 4.553, -9.869], [-3.184, 1.836, -9.851], [-0.023, 1.812, -7.892], [-1.579, 4.545, -7.887], [-3.17, 1.828, -7.877], [-3.161, 0.002, -7.334], [-1.589, 2.729, -7.322], [-0.018, 0.005, -7.308], [-3.155, 0.001, -5.429], [-0.01, 0.003, -5.412], [-1.581, 2.726, -5.421], [-4.725, -0.904, -4.764], [-1.583, 4.542, -4.764], [-3.153, 1.816, -4.766], [-4.718, -0.908, -2.798], [-1.573, 4.54, -2.798], [-3.145, 1.816, -2.798], [-3.145, 0.0, -2.226], [0.0, 0.0, -2.226], [-1.573, 2.724, -2.226], [-3.145, 0.0, -0.334], [0.0, 0.0, -0.334], [-1.573, 2.724, -0.334], [-4.718, -0.908, 0.334], [-1.573, 4.54, 0.334], [-3.145, 1.816, 0.334], [-4.718, -0.908, 2.3], [-1.573, 4.54, 2.3], [-3.145, 1.816, 2.3], [-3.145, 0.0, 2.872], [0.0, 0.0, 2.872], [-1.573, 2.724, 2.872], [-3.144, 0.001, 4.766], [-0.0, 0.001, 4.767], [-1.571, 2.727, 4.77], [-4.715, -0.907, 5.43], [-1.573, 4.544, 5.434], [-3.145, 1.817, 5.428], [-3.143, 1.818, 7.386], [-4.712, -0.906, 7.39], [-1.572, -0.899, 7.401], [-1.569, 2.723, 7.957], [-4.707, 2.728, 7.972], [-3.15, 0.012, 7.98], [-1.563, 2.731, 9.842], [-4.704, 2.721, 9.869], [-3.156, 0.022, 9.885], [-1.579, -0.907, 10.513], [-0.003, 1.812, 10.597], [-3.115, 1.844, 10.634], [-1.399, 1.949, 12.767], [-3.709, -2.074, 12.78], [-3.707, 0.63, 12.897], [-1.364, -0.697, 12.953], [-2.943, -0.725, 14.926], [-0.523, 0.681, 14.921], [-2.94, 2.049, 14.915], [-0.541, 3.394, 14.954], [-2.122, 3.399, 16.965], [-4.481, -0.696, 16.981], [-4.481, 2.046, 16.967], [-2.128, 0.674, 16.939], [-3.699, 0.678, 18.999], [-1.336, -0.663, 18.998], [-1.335, 2.031, 18.999], [-3.675, -2.052, 19.014], [-0.513, 0.693, 21.044], [-2.892, 2.004, 21.046], [-2.91, -0.654, 21.05], [-0.581, 3.42, 21.03]]}}], "notes_on_the_results": {"notes": ["the search could add or remove atoms at the chemical potentials given, as if from a reservoir, and the interface energy includes what that gained; had the two crystals been their only source, with pure elements left over or the alloy's proportions shifted, the same cells would give 1.59 J/m², or less if those elements reacted in turn"]}, "run_times": ["structure search with the learned potential PET-MAD, 2 runs (82 to 138 atoms): 434 to 902 s each on 16 vCPUs (AMD EPYC).", "r²SCAN relaxation in our DFT code, 2 runs (82 to 138 atoms): 261 to 352 s each on 16 vCPUs (Intel Xeon).", "r²SCAN single point in our DFT code (138 atoms): 1,507 s on 16 vCPUs (Intel Xeon).", "r²SCAN single point in our DFT code (82 atoms): 161 s on 16 vCPUs (Intel Xeon)."]}